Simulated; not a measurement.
{"formula": "Li5V(PO4)2F2", "space_group": "P2_1/c", "property": "electric field gradients and quadrupole couplings", "method": {"name": "r²SCAN+U (U = 1 eV on V)", "program": "dft", "known_error": "In our tests on 74 crystals, none a known magnet or with a U, 83 quadrupole couplings lay typically 10% from the measured ones, but small ones can be far off, and in four salts with nearly degenerate d orbitals Fe's Mössbauer splittings were mostly 1.6 to 3 times too large."}, "notes": ["The gradients are for atoms at rest. Vzz is the tensor's principal value of largest size. A coupling is the size of eQVzz/h, for the isotope's tabulated quadrupole moment Q (Stone, IAEA, INDC(NDS)-0833, 2021). A site's number counts its element's sites in the structure's order.", "The gradients are those of the magnetic state, whose order, uneven filling of the orbitals or slight distortion can give a site a gradient or an asymmetry that the structure's symmetry forbids. Where it makes a site's atoms differ, the largest is given. An NQR line leaves out the hyperfine field of that order, which would split it.", "The remaining notes are on the crystal's structure and ground state.", "In our tests on oxides, the gap in r²SCAN with a U missed measured ones by 0.5 eV on average, and was about as often too wide as too narrow.", "r²SCAN+U can choose the wrong magnetic order, or give one to a crystal that really has none."], "caution": "Some of these results are doubtful; see the notes after them.", "values": {"sites": {"Li1": {"Vzz_1e21_V_per_m2": 0.23, "asymmetry": 0.61, "isotope": "7Li", "quadrupole_coupling_size_MHz": 0.22, "highest_NQR_line_MHz": 0.117}, "Li2": {"Vzz_1e21_V_per_m2": 0.2, "asymmetry": 0.61, "isotope": "7Li", "quadrupole_coupling_size_MHz": 0.193, "highest_NQR_line_MHz": 0.103}, "Li3": {"Vzz_1e21_V_per_m2": -0.136, "asymmetry": 0.39, "isotope": "7Li", "quadrupole_coupling_size_MHz": 0.132, "highest_NQR_line_MHz": 0.067}, "Li4": {"Vzz_1e21_V_per_m2": 0.094, "asymmetry": 0.49, "isotope": "7Li", "quadrupole_coupling_size_MHz": 0.091, "highest_NQR_line_MHz": 0.047}, "Li5": {"Vzz_1e21_V_per_m2": -0.12, "asymmetry": 0.23, "isotope": "7Li", "quadrupole_coupling_size_MHz": 0.116, "highest_NQR_line_MHz": 0.059}, "Li6": {"Vzz_1e21_V_per_m2": -0.151, "asymmetry": 0.66, "isotope": "7Li", "quadrupole_coupling_size_MHz": 0.146, "highest_NQR_line_MHz": 0.078}, "V1": {"Vzz_1e21_V_per_m2": -7.57, "asymmetry": 0.52, "Vzz_axis": "at 76° to its shortest bond (to O)", "isotope": "51V", "quadrupole_coupling_size_MHz": 9.52, "highest_NQR_line_MHz": 1.98}, "V2": {"Vzz_1e21_V_per_m2": -6.71, "asymmetry": 0.39, "Vzz_axis": "towards a neighbouring F", "isotope": "51V", "quadrupole_coupling_size_MHz": 8.44, "highest_NQR_line_MHz": 1.78}, "P1": {"Vzz_1e21_V_per_m2": 2.35, "asymmetry": 0.92}, "P2": {"Vzz_1e21_V_per_m2": -2.27, "asymmetry": 0.72}, "O1": {"Vzz_1e21_V_per_m2": 8.13, "asymmetry": 0.05, "isotope": "17O", "quadrupole_coupling_size_MHz": 5.03, "highest_NQR_line_MHz": 1.51}, "O2": {"Vzz_1e21_V_per_m2": 8.34, "asymmetry": 0.05, "isotope": "17O", "quadrupole_coupling_size_MHz": 5.16, "highest_NQR_line_MHz": 1.55}, "O3": {"Vzz_1e21_V_per_m2": 8.46, "asymmetry": 0.09, "isotope": "17O", "quadrupole_coupling_size_MHz": 5.24, "highest_NQR_line_MHz": 1.57}, "O4": {"Vzz_1e21_V_per_m2": 8.6, "asymmetry": 0.15, "isotope": "17O", "quadrupole_coupling_size_MHz": 5.32, "highest_NQR_line_MHz": 1.59}, "O5": {"Vzz_1e21_V_per_m2": 8.44, "asymmetry": 0.25, "isotope": "17O", "quadrupole_coupling_size_MHz": 5.22, "highest_NQR_line_MHz": 1.55}, "O6": {"Vzz_1e21_V_per_m2": 8.52, "asymmetry": 0.18, "isotope": "17O", "quadrupole_coupling_size_MHz": 5.27, "highest_NQR_line_MHz": 1.57}, "O7": {"Vzz_1e21_V_per_m2": 8.16, "asymmetry": 0.12, "isotope": "17O", "quadrupole_coupling_size_MHz": 5.05, "highest_NQR_line_MHz": 1.51}, "O8": {"Vzz_1e21_V_per_m2": 8.17, "asymmetry": 0.31, "isotope": "17O", "quadrupole_coupling_size_MHz": 5.06, "highest_NQR_line_MHz": 1.49}, "F1": {"Vzz_1e21_V_per_m2": 5.13, "asymmetry": 0.26}, "F2": {"Vzz_1e21_V_per_m2": 4.94, "asymmetry": 0.33}}}, "structure": {"cell": {"a": 6.362, "b": 10.755, "c": 10.357, "beta": 89.95}, "sites": [["Li", "2a", 0, 0, 0], ["Li", "2c", 0, 0, 0.5], ["Li", "4e", 0.0095, 0.166, 0.2689], ["Li", "4e", 0.2408, 0.0825, 0.7724], ["Li", "4e", 0.2446, 0.7237, 0.0258], ["Li", "4e", 0.4628, 0.6629, 0.2556], ["V", "2b", 0.5, 0, 0], ["V", "2d", 0.5, 0, 0.5], ["P", "4e", 0.2405, 0.5792, 0.7443], ["P", "4e", 0.248, 0.2448, 0.5237], ["O", "4e", 0.0454, 0.5122, 0.6951], ["O", "4e", 0.053, 0.1836, 0.4679], ["O", "4e", 0.2379, 0.7181, 0.7159], ["O", "4e", 0.2572, 0.2441, 0.6719], ["O", "4e", 0.261, 0.1186, 0.9744], ["O", "4e", 0.2619, 0.5565, 0.8915], ["O", "4e", 0.4405, 0.5176, 0.6842], ["O", "4e", 0.4426, 0.1766, 0.4651], ["F", "4e", 0.2741, 0.5293, 0.133], ["F", "4e", 0.2889, 0.625, 0.4401]], "relaxed_in": "r²SCAN+U (U = 1 eV on V)", "starting_structure": "a measured one from the Crystallography Open Database"}, "ground_state": {"method": "r²SCAN+U", "program": "dft", "energy_above_hull_meV_per_atom": 5, "magnetic_order": "ferrimagnetic", "kind_of_order_is_decided_in_this_method": false}, "notes_on_the_results": {"notes": ["By Löwdin's projections, V1's d orbitals hold 3.19 electrons, and dxy + dx²−y² − (dxz + dyz)/2 − dz² is −0.61, with z along the axis of Vzz; V2's d orbitals hold 3.20 electrons, and dxy + dx²−y² − (dxz + dyz)/2 − dz² is −0.57, with z along the axis of Vzz. These counts move charge from anions to cations, so they compare only between sites with like neighbours, and to about 0.03 electron. A positive imbalance makes Vzz more positive, but uneven p orbitals, which aren't counted, often outweigh it.", "Where the asymmetry is near 1, Vzz's sign and axis say little.", "The remaining notes are on the crystal's structure and ground state.", "The magnetic order is undecided, since the lowest states are too close to rank with confidence. Its opposed V moments are equal, as in an antiferromagnet, and it counts as ferrimagnetic only because no symmetry relates their sites.", "The electrons with a U may settle in several states, and this is the lowest that a search found in this cell."]}, "run_times": {"this_property": ["r²SCAN+U single point with electric field gradients (72 atoms, 54 k-points, spin-polarised): 2.1 min on 16 vCPUs (AMD EPYC).", "r²SCAN+U single point (72 atoms, 54 k-points, spin-polarised): 3.2 min on 16 vCPUs (AMD EPYC).", "Together these used 84 vCPU-minutes."]}}